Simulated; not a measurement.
{"formula": "TlCr3V2S8", "space_group": "Cm", "property": "refractive index and optical absorption", "method": {"name": "r²SCAN by independent particles, moved to HSE06's gap, without excitons, local fields, phonons or spin–orbit coupling", "program": "dft", "known_error": "We have no test on magnets, and in our tests on 54 other crystals with direct gaps over 1.2 eV, it missed the refractive index measured below the gap by 3% on average."}, "notes": ["HSE06 can open a false gap in a magnetic chalcogenide, pnictide or intermetallic compound of V, Cr, Fe, Co or Ni that is really a metal, or make a real gap far too wide: in one of our tests three times the measured one.", "The onsets share the error of HSE06's gap. In our tests on 44 magnetic insulators of 3d metals, HSE06 missed the measured gap, mostly an edge of absorption, by 0.7 eV on average, and was usually too wide.", "The remaining notes are on the crystal's structure and ground state.", "r²SCAN can choose the wrong magnetic order, or give one to a crystal that really has none."], "caution": "Some of these results are doubtful; see the notes after them.", "values": {"refractive_index_at_long_wavelengths": 3.05, "electronic_permittivity": 9.32, "refractive_index_at_589_nm": 3.66, "refractive_index_at_589_nm_by_polarisation": {"nearly perpendicular to the ab plane": 3.4, "along b": 3.52, "at 5° from a": 4.1}, "birefringence_at_long_wavelengths": 0.148, "birefringence_at_589_nm": 0.706, "abbe_number": null, "onset_of_direct_absorption_at_1_per_μm_eV": 1.79, "onset_above_band_gap_eV": 0.13, "onset_of_direct_absorption_at_10_per_μm_eV": 2.09, "direct_absorption_at_589_nm_per_μm": 11, "efficiency_of_an_ideal_solar_cell_0.5_μm_thick_by_direct_absorption_percent": 24.6}, "structure": {"cell": {"a": 17.643, "b": 3.491, "c": 8.683, "beta": 104.26}, "sites": [["Tl", "2a", 0, 0, 0], ["Cr", "2a", 0.1467, 0, 0.4681], ["Cr", "2a", 0.1925, 0, 0.8179], ["Cr", "2a", 0.7816, 0, 0.1534], ["V", "2a", 0.4809, 0, 0.4911], ["V", "2a", 0.8386, 0, 0.508], ["S", "2a", 0.0618, 0, 0.6405], ["S", "2a", 0.251, 0, 0.3319], ["S", "2a", 0.3162, 0, -0.0008], ["S", "2a", 0.4032, 0, 0.6739], ["S", "2a", 0.5747, 0, 0.3188], ["S", "2a", 0.6577, 0, 0.9722], ["S", "2a", 0.7277, 0, 0.6412], ["S", "2a", 0.914, 0, 0.3222]], "relaxed_in": "r²SCAN", "starting_structure": "a calculated one from the Materials Project"}, "ground_state": {"method": "r²SCAN", "program": "dft", "energy_above_hull_meV_per_atom": 0, "magnetic_order": "antiferromagnetic"}, "notes_on_the_results": {"notes": ["Every transition is moved up by 1.16 eV, which makes the least direct gap 1.79 eV, as in HSE06. The band gap in HSE06 is 1.66 eV, and without phonons nothing is absorbed between the two.", "The transition across r²SCAN's least direct gap is weak: its Kane energy 2|p|²/m is 0.10 eV, as a mean over polarisations. The first transition at that point whose mean Kane energy is 1 eV or more lies 2.07 eV higher.", "Some polarisation reaches 1 per μm at 1.79 eV, and at 2.20 eV all of them do, a spread of 0.41 eV. The first polarisation lies along b and the last perpendicular to the ab plane, 90° apart.", "Up to 9 eV, the mean ε₂, smoothed by 0.1 eV, has a peak of 10 at 5.3 eV.", "Light of 589 nm lies above the direct gap, so the index there is the real part of a complex one, which we haven't tested and which can change fast with the wavelength. The mean index rises by 0.0045 from 656 to 486 nm, for an Abbe number of 580.3, which doesn't count, since the crystal absorbs at or near those wavelengths.", "Sunlight (AM1.5G) offers 23.8 mA/cm² above the band gap of 1.66 eV, of which a film 500 nm thick on a mirror, with no reflection at its front, absorbs 19.7 by direct transitions. With only the radiative loss of a perfect absorber with that gap, a film's efficiency would be 24.6%. That is as uncertain as the absorption near the edge.", "The shift exceeds the gap that it corrects, so the strength of the absorption near the edge is uncertain. Where that absorption is strong, the index is uncertain too, even at long wavelengths. In a magnet one shift for all transitions is crude, and those within an ion's own shell, which colour many such crystals, are missing. If p, d or f levels of Tl form a band edge, spin–orbit coupling mixes them, which can brighten a weak or forbidden transition, though not one that parity forbids, and can shrink the spread between polarisations.", "The remaining notes are on the crystal's structure and ground state.", "Without a U, the gap in r²SCAN of a compound with moments on an open d shell can be several times too narrow."]}, "run_times": {"this_property": ["HSE06 single point with band energies, 2 runs (28 atoms, 12 k-points, bands at 5 k-points, spin-polarised): 63 to 72 s each on 16 vCPUs (AMD EPYC 9R45).", "PBEsol+U single point, 4 runs (28 atoms, 12 k-points, spin-polarised): 21 s to 3.7 min each on 16 vCPUs, summing to 7.0 min.", "PBEsol+U single point, 4 runs (28 atoms, 12 k-points, spin-polarised): 91 s to 4.2 min each on 4 vCPUs (Intel Xeon), summing to 10 min.", "PBEsol+U search for the lowest filling of the orbitals (28 atoms, 12 k-points, spin-polarised, light settings): 22 min on 4 vCPUs (Intel Xeon 6975P-C).", "PBEsol+U single point (28 atoms, 12 k-points, spin-polarised): 44 s on 4 vCPUs (Intel Xeon Platinum 8488C).", "r²SCAN single point with independent-particle optics (28 atoms, 96 k-points, 281 bands, k·p interpolation between the k-points, spin-polarised): 7.9 min on 16 vCPUs (Intel Xeon).", "r²SCAN single point with independent-particle optics (28 atoms, 96 k-points, 1 k-point for the optics, 89 empty bands, spin-polarised): 1.7 min on 16 vCPUs (AMD EPYC).", "Together these used 7.2 vCPU-hours."]}}